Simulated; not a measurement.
{"formula": "Sc2B3C2", "space_group": "Cmmm", "property": "optical response and colour of a metal", "method": {"name": "r²SCAN", "program": "dft", "known_error": "In our tests on 21 metals, its reflectance near 633 nm missed the measured one by 4 percentage points in the median, but by 19 to 28 in copper, TiN and AuAl₂, and in an earlier test by 38 in VN."}, "notes": ["The spectrum is that of independent particles, without local fields or spin–orbit coupling. The free electrons' damping isn't calculated, but taken as 0.1 eV. The transitions between bands are smeared by 0.1 eV, and their lifetimes, which would smooth peaks and dips, are left out.", "A reflectance is a flat surface's at normal incidence, and the colour is that of its mirror reflection in daylight. They and ε are means over polarisations. The film is free-standing and has that mean ε, and the sunlight is AM1.5G. The sphere is far smaller than the wavelength, and a value for a range is a mean over photon energy.", "The lowest plasmon is taken as the first energy at which ε₁ rises through zero with an ε₂ under 2, or under 5 if that zero is sharp. The strongest peak of energy loss can lie far higher. Over 8 eV ε₁ often grazes zero, so the plasmon can be many eV wide, and another zero could have counted. Its energy hasn't been tested against measurement."], "structure": {"cell": {"a": 3.204, "b": 13.543, "c": 3.347}, "sites": [["Sc", "4i", 0, 0.1402, 0], ["B", "2c", 0.5, 0, 0.5], ["B", "4j", 0, 0.2819, 0.5], ["C", "4j", 0, 0.3949, 0.5]], "relaxed_in": "r²SCAN", "starting_structure": "a calculated one, made by putting other elements into a structure from the Materials Project or the Crystallography Open Database and relaxing it with the learned potential PET-OMat"}, "values": {"unscreened_plasma_energy_of_free_electrons_eV": 4.77, "least_unscreened_plasma_energy_over_polarisations_eV": 4.38, "polarisation_of_plasmon_and_onset": "along b", "lowest_plasmon_eV": 12.47, "interband_onset_eV": null, "reflectance_percent": {"450 nm": 32, "550 nm": 35, "633 nm": 39, "650 nm": 39}, "permittivity_at_633_nm": {"ε1": 1.2, "ε2": 8.6}, "interband_ε2": {"0.5 eV": 15, "0.75 eV": 11, "1 eV": 12, "1.25 eV": 10, "1.5 eV": 10, "2 eV": 8.3, "3 eV": 8.5, "5 eV": 5.6}, "colour_CIELAB": {"L*": 66, "a*": 2, "b*": 4, "C*": 5}, "sunlight_absorbed_by_an_opaque_piece_percent": 52, "daylight_through_a_10_nm_film_percent": 46, "width_of_hyperbolic_range_eV": 0.0, "absorption_of_a_small_sphere_in_water_um2_per_um3": {"400 to 700 nm": 20, "700 to 1350 nm": 12}, "mean_interband_ε2_from_800_to_2500_nm": 11}, "ground_state": {"method": "r²SCAN", "program": "dft", "energy_above_hull_meV_per_atom": 44, "magnetic_order": "none"}, "notes_on_the_results": {"notes": ["The free electrons' plasma energy is 4.77 eV (4.6 along a, 5.2 along b and 4.4 along c). The plasmon is given for light polarised along b, where the crystal conducts best. That polarisation's ε₁ first rises through zero at 1.89 eV, but with an ε₂ of 9.3 that is too damped to count as a plasmon. The lowest zero that is sharp, or has little loss, is the plasmon at 12.47 eV.", "Up to 8 eV, the mean ε₂ of the transitions between bands has a local peak of 7.8 at 6.6 eV. For light polarised along b, the ε₂ of the transitions between bands is already over 1 at 0.3 eV, the lowest energy that is looked at, so no onset is given. A clear window, in which it stays under 1 just above the plasmon, is looked for only where the plasmon lies under 5 eV.", "At 633 nm, by axis, ε is 4.9 + 7.8i along a, 0.76 + 9.1i along b and −2.0 + 8.9i along c. Depending on the polarisation, it reflects 32% along a, 39% along b and 46% along c, a contrast of 14 points.", "The absorption of a small sphere of it in water has no strong, clear peak between 0.5 and 5 eV, but rises to 48 μm² per μm³ by 5 eV. The sphere's plasmon needs ε₁ near −3.5 and a small ε₂.", "From 1.34 eV to 2.13 eV, ε₁ is negative for one polarisation and positive for another, and that is the widest of several such stretches. But to count as hyperbolic it has to be larger in size than ε₂ in both, and no such range is 0.05 eV wide. Within that stretch it comes nearest at 1.88 eV, where ε is 4.3 + 6.9i along a, −0.10 + 9.3i along b and −2.6 + 10i along c."]}, "run_times": {"this_property": ["r²SCAN single point with independent-particle optics (7 atoms, 1,080 k-points, 540-point k-mesh for the optics, 56 bands, k·p interpolation between the k-points): 30 s on 4 vCPUs (Intel Xeon)."]}}